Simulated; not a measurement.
{"formula": "ZnO", "space_group": "P6_3mc", "property": "second-order optical susceptibility", "method": {"name": "r²SCAN perturbation theory to third order, for the electrons at low frequency with the ions held", "program": "The DFT code, with our own scripts for the figures over directions", "known_error": "In our tests on CdTe, ZnGeP₂, GaAs and ZnO, whose gaps in r²SCAN are under 1.5 eV, the largest entries were 1.2, 1.2, 1.35 and 3.2 times those measured with infrared light (ZnO's by Zu et al., arXiv:2304.14532), and a smaller entry was far rougher."}, "notes": ["The response has local fields but no excitons, and keeps r²SCAN's own gap, which is about 1.2 eV on its k-mesh, though a mesh can miss the band edges.", "d is half of χ⁽²⁾, in Voigt's notation with x along a and z along c. Symmetry, and Kleinman's at low frequency, gives the entries that aren't listed, and all change sign in the inverted crystal.", "A powder's d is Kurtz and Perry's root mean square over orientations, which ignores phase matching. The largest d is a size, without its sign.", "r²SCAN can make the gap of an oxide of Zn far too narrow and the electrons' response too large, as in our tests it made ZnO's d₃₃ three times what Zu et al. (arXiv:2304.14532) measured.", "The remaining notes are on the crystal's structure and ground state.", "The gap of an oxide of Zn, Cd, In or tetravalent Sn in r²SCAN is often half the real one."], "structure": {"cell": {"a": 3.236, "c": 5.21}, "sites": [["Zn", "2b", "1/3", "2/3", 0], ["O", "2b", "1/3", "2/3", 0.3798]], "relaxed_in": "r²SCAN", "starting_structure": "a measured one from the Crystallography Open Database"}, "values": {"powder_d_pm_per_V": 11.3, "largest_d_with_pump_and_harmonic_polarised_alike_pm_per_V": 23.2, "light_polarised_for_that_d": "along c", "d_pm_per_V": {"d33": -23.2, "d31": 9.32}, "refractive_indices_for_light_polarised": {"across c": 2.086, "along c": 2.101}, "miller_ratio_pm_per_V": 0.295}, "measured": ["Measured: refractive index 1.99 (single crystal, at 633 nm, in the basal plane, uniaxial crystal).", "Measured: refractive index 2.01 (wurtzite, single crystal, at 600 nm, along c).", "Measured: refractive index 2.02 (wurtzite, single crystal, at 589 nm, in the basal plane, 298 K).", "Measured: refractive index 2.02 (zincite, at 589 nm, along c).", "Measured: refractive index 1.9197 (at 2000 nm, in the basal plane, minimum deviation in a prism).", "Measured: refractive index 1.96 (single crystal, along c, typical value)."], "ground_state": {"method": "r²SCAN", "program": "dft", "energy_above_hull_meV_per_atom": 0, "magnetic_order": "none"}, "notes_on_the_results": {"notes": ["Miller's ratio is the powder's d over the cube of the mean linear susceptibility. The run bounds its own numerical error at 0.78 pm/V in an entry of d."]}, "run_times": {"this_property": ["r²SCAN DFPT Raman tensors and χ⁽²⁾ with their ground state (4 atoms, 245 k-points, 1,568-point k-mesh for the field's response in a reduced basis): 1.9 min on 16 vCPUs (AMD EPYC)."]}}